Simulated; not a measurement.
{"formula": "SrPtAuSb2", "space_group": "P2_1/m", "property": "plasma frequency and Fermi velocity", "method": {"name": "r²SCAN", "program": "The DFT code and BoltzTraP2 26.3.1", "known_error": "In our tests on 28 metals, its plasma frequencies missed the measured ones by 13% in the median and were mostly too high, most of all in the magnets Fe and FeSn, at 1.7 and 2.6 times the measured."}, "notes": ["BoltzTraP2 interpolated the bands from 1700 irreducible k-points. The sums over the Fermi surface are at 300 K, without spin–orbit coupling. The plasma frequency is Drude's, unscreened. All electrons are taken to have one mean free path λ, which isn't calculated. Correlations that make electrons heavier are left out."], "values": {"plasma_frequency_eV": 3.78, "rms_fermi_velocity_1e5_m_per_s": 6.87, "resistivity_times_mean_free_path_1e-16_ohm_m2": 25.0, "lowest_plasma_frequency_eV": 2.78, "highest_plasma_frequency_eV": 4.49, "resistivity_times_mean_free_path_along_best_axis_1e-16_ohm_m2": 18.4, "resistivity_times_mean_free_path_along_worst_axis_1e-16_ohm_m2": 43.1}, "structure": {"cell": {"a": 4.811, "b": 4.723, "c": 10.755, "beta": 91.63}, "sites": [["Sr", "2e", 0.2335, 0.25, 0.249], ["Pt", "2e", 0.2551, 0.25, 0.6174], ["Au", "2e", 0.8027, 0.25, 0.0005], ["Sb", "2e", 0.2945, 0.25, 0.8618], ["Sb", "2e", 0.7487, 0.25, 0.5023]], "relaxed_in": "r²SCAN", "starting_structure": "a calculated one from the Open Quantum Materials Database"}, "ground_state": {"method": "r²SCAN", "program": "dft", "energy_above_hull_meV_per_atom": 45, "magnetic_order": "none"}, "notes_on_the_results": {"notes": ["The plasma frequency is 4.49 eV along b, 3.87 along a and 2.78 normal to the ab plane, with a root mean square of 3.78. On their own k-mesh, these sums have 0.28 states per eV and atom at the Fermi level.", "The resistivity times λ is 18.4 × 10⁻¹⁶ Ω m² along b, 23.5 along a and 43.1 normal to the ab plane, with a harmonic mean of 25.0."]}, "run_times": {"this_property": ["r²SCAN single point with band energies, 8 runs (10 atoms, 196 k-points): from 12 s (bands at 88 k-points) to 37 s (bands at 320 k-points) on 16 vCPUs (AMD EPYC), summing to 3.6 min.", "BoltzTraP2, band interpolation and Boltzmann transport, 4 runs (10 atoms): from 3 s (4 bands, 88 irreducible k-points) to 17 s (6 bands, 1,700 irreducible k-points) on 4 vCPUs (AMD EPYC), summing to 30 s.", "Together these used 60 vCPU-minutes."]}}